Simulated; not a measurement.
{"formula": "Cs2GaBSe4", "space_group": "C2", "property": "electric field gradients and quadrupole couplings", "method": {"name": "r²SCAN+rVV10", "program": "dft", "known_error": "In our tests on 74 crystals, 83 quadrupole couplings of various elements lay typically 10% from the measured ones, and within 25% four times in five, though small ones can be far off."}, "notes": ["The gradients are for atoms at rest. Vzz is the tensor's principal value of largest size. A coupling is the size of eQVzz/h, for the isotope's tabulated quadrupole moment Q (Stone, IAEA, INDC(NDS)-0833, 2021). A site's number counts its element's sites in the structure's order.", "The remaining notes are on the crystal's structure and ground state.", "The gap in r²SCAN+rVV10 is typically 20 to 30% too narrow, by our tests."], "structure": {"cell": {"a": 7.351, "b": 12.436, "c": 5.966, "beta": 113.71}, "sites": [["Cs", "2a", 0, 0, 0], ["Cs", "2b", 0, 0.2834, 0.5], ["Ga", "2a", 0, 0.6426, 0], ["B", "2b", 0, 0.646, 0.5], ["Se", "4c", 0.1684, 0.7438, 0.8005], ["Se", "4c", 0.1698, 0.5465, 0.373]], "relaxed_in": "r²SCAN+rVV10", "starting_structure": "a calculated one from the Open Quantum Materials Database"}, "values": {"sites": {"Cs1": {"Vzz_1e21_V_per_m2": 5.06, "asymmetry": 0.2, "isotope": "133Cs", "quadrupole_coupling_size_MHz": 0.42, "highest_NQR_line_MHz": 0.09}, "Cs2": {"Vzz_1e21_V_per_m2": 9.04, "asymmetry": 0.18, "isotope": "133Cs", "quadrupole_coupling_size_MHz": 0.75, "highest_NQR_line_MHz": 0.16}, "Ga": {"Vzz_1e21_V_per_m2": -2.38, "asymmetry": 0.39, "Vzz_axis": "along c", "isotope": "69Ga", "quadrupole_coupling_size_MHz": 9.84, "highest_NQR_line_MHz": 5.05}, "B": {"Vzz_1e21_V_per_m2": 0.101, "asymmetry": 0.16, "isotope": "11B", "quadrupole_coupling_size_MHz": 0.099, "highest_NQR_line_MHz": 0.05}, "Se1": {"Vzz_1e21_V_per_m2": -25.0, "asymmetry": 0.74}, "Se2": {"Vzz_1e21_V_per_m2": -25.5, "asymmetry": 0.73}}}, "ground_state": {"method": "r²SCAN+rVV10", "program": "dft", "energy_above_hull_meV_per_atom": 51, "magnetic_order": "none"}, "notes_on_the_results": {"notes": ["By Löwdin's projections, Ga's p orbital along the axis of Vzz holds 0.56 electrons, and the two across it 0.61 each on average. These counts move charge from anions to cations, so they compare only between sites with like neighbours, and to about 0.03 electron. In our tests an imbalance of under 0.2 electron followed the gradient poorly."]}, "run_times": {"this_property": ["r²SCAN+rVV10 single point with electric field gradients (8 atoms, 150 k-points): 51 s on 4 vCPUs (Intel Xeon).", "r²SCAN+rVV10 single point (8 atoms, 150 k-points): 80 s on 4 vCPUs (Intel Xeon).", "Together these used 8.7 vCPU-minutes."]}}